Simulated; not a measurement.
{"property": "capture of carriers at a defect's level", "host": "β-Si₃N₄", "formula": "Si3N4", "space_group": "P6_3/m", "defect": "C on a site of Si next to O on a site of N", "symbol": "C_Si–O_N", "level": "(-2/-3)", "lies_on": "site 2 of N's 2 kinds (3 Si at a mean 1.74 Å in the crystal)", "series": ["Capture at the levels of C_Si–O_N in β-Si₃N₄", "Capture at the (-2/-3) level of C_Si in β-Si₃N₄, alone and with a neighbouring defect", "Capture at the (-2/-3) level of O_N in β-Si₃N₄, alone and with a neighbouring defect"], "method": "Every value is calculated by DFT, and not measured, in our plane-wave PAW DFT code. Each is under its method's name: the screened hybrid HSE06; DD-r²SCAN, which is r²SCAN with a share of 1/ε∞ = 0.248 of unscreened exact exchange; the middle-range hybrid HISS; or plain r²SCAN, whose gap is too narrow. The cell has 168 sites, on r²SCAN's lattice, with one mean-value k-point and smooth cutoffs centred on 510 eV (HSE06 and HISS) and 540 eV (DD-r²SCAN and r²SCAN). Each charge's start came from a search of many sites, shapes and spins in r²SCAN and HSE06, on an earlier build. HSE06 relaxed those starts. To find two states that a downhill path joins, one charge's structure is then given the other charge and relaxed. Each method relaxed both states at those spins, and followed each along the line through the minima, with closed shells kept unpolarised. Lower electronic states were searched for at both minima's structures, and not at the other points. The points take a looser SCF tolerance than the default, which moved a test's energy by under 0.2 meV. Where the carrier leaves its orbital on the defect, the difference of the two curves is extended as a straight line. Levels have Kumagai and Oba's correction (Phys. Rev. B 89, 195205), and count from that method's own band edges. The ions beyond the cell are added, as a second vibration that a point charge displaces, to the relaxation energies, Huang–Rhys factors, light, barriers and cross-sections. Cross-sections follow Alkauskas, Yan and Van de Walle (Phys. Rev. B 90, 075202), on each method's anharmonic curves. All take HSE06's electron–phonon coupling with the bands within 26 meV of the edge, uncorrected for the cell's charge, and a point charge's Sommerfeld factor at HSE06's harmonic mean mass. That analysis is by our own code. There is no spin–orbit coupling, dispersion term, vibrational entropy or narrowing of the gap by vibrations.", "lab_check": {"result": "This kind missed most of the marks that were set before it was compared with measurements. Only its levels passed. The figures are HSE06's, mostly for Si, Ge and GaN, and no gate oxide or silicon nitride was checked.", "levels": "Passed in HSE06 and DD-r²SCAN, and missed in the other two. 55 of 57 were found, and missed by 0.13 eV on average (10% of the gap), and by up to 0.67. DD-r²SCAN's missed by 0.13, HISS's by 0.18 and r²SCAN's by 0.28. Differences within a host missed by 0.14 eV, which is 90% of their mean size, though those over 0.2 eV had the right sign in 93% of pairs. The only three in oxides (Ga₂O₃ and ZnO) were all about 0.4 eV too shallow (34 to 71% of their depth). HSE06's gaps of GaN and AlN are 8% too narrow, and the other hybrids' 5 to 16% too wide. Oxides' gaps may be further off.", "relaxation_energies": "Missed. 20 were too large by 0.17 eV on average (53% of the measured mean), as an offset and not a factor, and the other hybrids' were larger still. In GaN about 0.07 eV of that comes from how the measured ones are defined. Changes within a host were good to 28%, and those over 0.1 eV had the right sign in 96% of pairs. Ten phonon energies were 37% too low, largely as they leave out the ions beyond the cell.", "light": "Missed. All 16 energies were too low, by 0.45 eV on average (17%; DD-r²SCAN's missed by 12% and HISS's by 11%) and by up to 1.3 in ZnO, though changes over 0.2 eV within a host all had the right sign. Ten widths in GaN were within 11% on average, but their order was unreliable.", "cross_sections": "Missed badly. 30 of 44 got a value. The 16 that release under three times their relaxation energy were off by a median factor of 10, and by up to 10⁵. The other 14 were off by a median factor of about 6,000, and by up to 10¹⁰ or more, nearly all too low, as were all 7 at attractive centres.", "barriers": "Missed. The cross-sections' own had a value for only 11, which missed by 0.02 eV on average, or as much as their size. Of the 16 classical barriers on the curves, 8 were under 0.1 eV, and the rest were 0.12 to 2.3 eV. So a high barrier or a small cross-section here doesn't show that the real capture is slow."}, "known_error": "A random sample, of 69 levels of 25 defects, was repeated in HSE06 in a cell about twice as large, at one k-point. In gaps over 2 eV the levels moved by 0.3% of the gap on average, the relaxation energies by 1.5% of their mean and the barriers by 5% of theirs. In narrower gaps those were 1.3%, 7% and 27%, the last mostly in a few cases. Cross-sections typically moved under twofold, but at worst by over 10⁵ (in Ge). By the later, fuller set of those repeats, about one in nine distances between the minima, and one in seven Huang–Rhys factors, moved by 10% or more. Searching 26 crossings in all coordinates changed their barriers by about 20% of their mean, and lowered 5 by over 0.1 eV. In a small cell, VASP's HSE06 repeated 172 sums of the two relaxation energies to 0.3% of their mean in the wider gaps, and to 0.5% in the narrower. In one more it ended in another electronic state, and was 55% higher. A barrier that rests on an extended curve is rough. Searching 61 defects again, with three times the random moves, found a lower state at 7 of their 183 stable charges (4%).", "definitions": "Q is the mass-weighted distance along the straight line from the higher charge's minimum (x = 0) to the lower's (x = 1). A charge's relaxation energy is its energy at the other's structure above its own minimum. Its phonon energy is from the cell's curvature along Q about that minimum, and its Huang–Rhys factor counts the phonons in its relaxation. A barrier on the curves is the least classical energy at which the two states meet, with the carrier at its band's edge. Tunnelling or a crossing off the line can make a real activation energy far lower, and a repulsive centre's field adds to it. Marcus's is (released − λ)²/4λ, for the mean relaxation energy λ, where the two are within twofold. A capture is inverted if it releases more than the final charge's relaxation energy. Light's energies are vertical ones, between the level and that band's edge. They're given where they lie in the gap and both charges keep the carrier on the defect, and don't show that it glows. A width is at half height, for a Gaussian. It takes one vibration along the line for all those in the cell, and so is narrower than they would give wherever soft and stiff ones both take part. A cross-section is for direct capture by many phonons alone, into one final structure, and is the coefficient over √(3kT/m), with the density-of-states mass. It leaves out capture through excited or hydrogen-like states, other vibrations, Auger capture and light, so a real one can be far larger. The carrier is taken to be in its band, though many oxides trap holes by themselves. A host's atom between the sites, with an empty site beside it, has sometimes just swung aside by about 1 Å, with its bonds whole. A small v is a vacancy.", "notes_with_values_in_HSE06_unless_they_name_another_method": ["Some of these results are doubtful; see the notes after them."], "band_gap_eV": {"HSE06": 5.77, "DD-r²SCAN": 6.95, "HISS": 6.62, "r²SCAN": 4.99}, "level_above_valence_band_eV": {"HSE06": 5.0, "DD-r²SCAN": 5.7, "HISS": 5.65, "r²SCAN": 4.41}, "distance_between_the_minima_u½Å": {"HSE06": 4.02, "DD-r²SCAN": 4.05, "HISS": 4.02, "r²SCAN": 4.02}, "longest_move_of_an_atom_Å": {"HSE06": 0.49, "DD-r²SCAN": 0.5, "HISS": 0.49, "r²SCAN": 0.5}, "part_of_each_relaxation_energy_from_ions_beyond_the_cell_eV": 0.21, "states": [{"charge": -2, "net_spin_μB": 1, "structure_in_HSE06": "One O lies 0.60 Å from a 3-fold site of N, with 2 Si at 1.59 to 1.63 Å. One C lies 0.97 Å from a 4-fold site of Si, with 2 N at 1.45 to 1.46 Å and 1 Si at 1.95 Å. Those two atoms are 2.40 Å apart.", "relaxation_energy_eV": {"HSE06": 2.29, "DD-r²SCAN": 2.47, "HISS": 2.52, "r²SCAN": 2.23}, "phonon_energy_meV": {"HSE06": 41, "DD-r²SCAN": 42, "HISS": 43, "r²SCAN": 41}, "Huang_Rhys_factor": {"HSE06": 52.0, "DD-r²SCAN": 55.0, "HISS": 56.0, "r²SCAN": 50.0}}, {"charge": -3, "net_spin_μB": 0, "structure_in_HSE06": "One O lies 0.33 Å from a 3-fold site of N, with 2 Si at 1.61 to 1.62 Å. One C lies between the sites, with 2 N at 1.52 to 1.53 Å and 2 Si at 1.87 to 1.89 Å. A 4-fold site of Si is empty, 2.03 Å from the O and 1.33 Å from the C. Those two atoms are 2.64 Å apart. Of the host's other atoms, these have drawn apart: Si–N from 1.74 to 2.58 Å.", "relaxation_energy_eV": {"HSE06": 1.67, "DD-r²SCAN": 1.81, "HISS": 1.82, "r²SCAN": 1.62}, "phonon_energy_meV": {"HSE06": 55, "DD-r²SCAN": 57, "HISS": 57, "r²SCAN": 55}, "Huang_Rhys_factor": {"HSE06": 28.0, "DD-r²SCAN": 30.0, "HISS": 30.0, "r²SCAN": 27.0}}], "electron_capture": {"reaction": "C_Si–O_N(-2) + e⁻ → C_Si–O_N(-3)", "centre": "repulsive", "energy_released_eV": {"HSE06": 0.76, "DD-r²SCAN": 1.26, "HISS": 0.97, "r²SCAN": 0.58}, "Marcus's_barrier_eV": {"HSE06": 0.19, "DD-r²SCAN": 0.09, "HISS": 0.16, "r²SCAN": 0.23}, "absorbed_light_that_frees_the_carrier_eV": {"HSE06": 3.05, "DD-r²SCAN": 3.72, "HISS": 3.49, "r²SCAN": 2.81}, "doubts_on_the_cross_section": "A point charge overstates the repulsion of so heavy or weakly screened a carrier.", "direct_multiphonon_cross_section_at_300_K_cm²": {"HSE06": 1.3e-24, "DD-r²SCAN": 2.4e-21, "HISS": 7.5e-24, "r²SCAN": "under 1e-24"}, "its_range_among_the_hybrids_in_decades": 3.3, "in_HSE06": {"coupling_eV_per_u½Å": 0.047, "coupling_taken_at": "C_Si–O_N(-3)", "Sommerfeld_factor_at_300_K": 1.1e-05, "coefficient_at_300_K_cm³_per_s": 1.8e-17, "cross_section_cm²": {"150 K": "under 1e-24", "450 K": 2.5e-22}}}, "hole_capture": {"reaction": "C_Si–O_N(-3) + h⁺ → C_Si–O_N(-2)", "centre": "attractive", "energy_released_eV": {"HSE06": 5.0, "DD-r²SCAN": 5.7, "HISS": 5.65, "r²SCAN": 4.41}, "barrier_rests_on_an_extended_curve_in": "HSE06 and r²SCAN", "barrier_on_the_curves_eV": {"DD-r²SCAN": "not found, as too few points count", "HISS": "not found, as too few points count", "r²SCAN": "1.2 to 1.9, by where the extension begins"}, "Marcus's_barrier_eV": {"HSE06": 1.16, "DD-r²SCAN": 1.48, "HISS": 1.4, "r²SCAN": 0.8}, "emitted_light_eV": {"HSE06": 2.72, "DD-r²SCAN": 3.23, "HISS": 3.13, "r²SCAN": 2.18}, "its_width_at_0_K_eV": {"HSE06": 0.69, "DD-r²SCAN": 0.72, "HISS": 0.74, "r²SCAN": 0.66}, "doubts_on_the_cross_section": "An attractive centre often captures much faster through its hydrogen-like states.", "direct_multiphonon_cross_section_at_300_K_cm²": {"HSE06": 1e-23}, "in_HSE06": {"coupling_eV_per_u½Å": 0.032, "coupling_taken_at": "C_Si–O_N(-2)", "Sommerfeld_factor_at_300_K": 62.0, "coefficient_at_300_K_cm³_per_s": 1.2e-16, "cross_section_cm²": {"150 K": 6.5e-24, "450 K": 4.1e-23}, "its_activation_energy_near_300_K_eV": 0.06}}, "agreement_between_methods": {"the_level_lies": {"in the gap's upper half": "HSE06, DD-r²SCAN, HISS and r²SCAN"}, "the_electron's_capture_is": {"not inverted": "HSE06, DD-r²SCAN, HISS and r²SCAN"}, "the_hole's_capture_is": {"inverted": "HSE06, DD-r²SCAN, HISS and r²SCAN"}, "range_of_λ_among_the_hybrids_as_percent_of_its_mean": 9}, "atoms_in_HSE06": {"orbital_that_takes_the_carrier": "By Löwdin's projections at x = 0.4 and one k-point, which can make like atoms differ, it has 55% on C1 (mostly p), 10% on N2 (mostly p) and 6% on Si3 (mostly p), and 2% on the half of the atoms that is furthest from the defect.", "bonds_and_near_distances_that_change_most_Å_from_-2_to_-3": ["Si3–C1 2.513 → 1.894", "Si2–N3 2.082 → 2.585", "N5–Si3 1.729 → 1.855", "Si2–C1 1.949 → 1.870", "N2–C1 1.455 → 1.530", "N1–C1 1.450 → 1.520"], "columns": "atom | place at x = 0, in Å from the defect's middle | move to x = 1, in Å | moments at x = 0 and 1, in μB | Bader charges likewise", "nearest_atoms": ["O1 | -0.84 0.62 -0.59 | 0.11 -0.17 0.15 | 0.03 0.00 | -1.69 -1.70", "C1 | 0.84 -0.62 0.59 | 0.41 -0.24 0.10 | 0.56 0.00 | 0.12 -0.71", "N1 | 1.83 0.26 1.17 | -0.04 0.13 0.17 | 0.06 0.00 | -1.99 -1.92", "N2 | 0.55 -1.93 1.16 | -0.25 -0.01 0.08 | 0.10 0.00 | -2.01 -1.97", "Si1 | -2.34 1.03 -0.27 | 0.10 -0.08 0.01 | 0.00 0.00 | 3.22 3.23", "Si2 | 0.32 -0.31 -1.26 | 0.22 -0.10 0.29 | 0.03 0.00 | 3.19 3.17", "Si3 | 3.27 -0.66 1.23 | -0.18 -0.06 -0.08 | 0.03 0.00 | 3.18 3.15", "N3 | -0.60 0.15 -3.07 | -0.03 0.09 -0.11 | 0.00 0.00 | -2.33 -2.31", "N4 | 3.32 -1.59 -0.24 | 0.28 -0.01 -0.10 | 0.01 0.00 | -2.39 -2.39", "N5 | 4.64 0.40 1.24 | -0.06 -0.02 -0.04 | 0.01 0.00 | -2.40 -2.38"]}, "curves_in_HSE06": {"columns": "x | Q in u½Å | the cell's energy in eV above its own minimum, of C_Si–O_N(-2) | of C_Si–O_N(-3). Brackets mark a point that the curve leaves out, as one charge's electrons are changing their state there or before it, and a dash one that wasn't obtained.", "points": ["-0.73 | -2.94 | 2.623 | 4.084", "-0.56 | -2.24 | 1.422 | 2.986", "-0.39 | -1.55 | 0.624 | 2.238", "-0.23 | -0.94 | 0.213 | 1.818", "0.00 | 0.00 | 0.000 | 1.465", "0.20 | 0.80 | 0.112 | 1.275", "0.40 | 1.61 | 0.374 | 1.003", "0.60 | 2.41 | 0.734 | 0.601", "0.80 | 3.21 | 1.262 | 0.192", "1.00 | 4.02 | 2.081 | 0.000", "1.18 | 4.74 | 3.152 | 0.221", "1.29 | 5.19 | (3.952) | 0.624", "1.42 | 5.72 | (4.984) | 1.427", "1.55 | 6.23 | – | 2.632"]}, "host_crystal": {"primitive_cell_Å": ["0.0000 0.0000 -2.9061", "3.8027 -6.5865 0.0000", "-7.6055 0.0000 0.0000"], "supercell_matrix": [[0, 2, 1], [0, 1, -1], [-4, -1, 0]], "nearest_image_Å": 13.2, "means_over_directions_in_r²SCAN": {"optical_permittivity": 4.02, "static_permittivity": 7.75, "mean_longitudinal_optical_phonon_meV": 130}, "masses_of_one_band_and_valley_in_HSE06": {"electron": {"density_of_states": 0.71, "harmonic_mean": 0.47}, "hole": {"density_of_states": 1.0, "harmonic_mean": 0.96}}}, "notes_on_the_results": {"notes_with_values_in_HSE06_unless_they_name_another_method": ["In C_Si–O_N(-3), C has left its site.", "In r²SCAN the range of the hole's barrier includes an extension from a point at which two orbitals seem to mix, which tends to be too high."]}, "run_times": ["HSE06 relaxation and search for lower electronic states in our DFT code, 3 runs (168 atoms): 22 to 31 s each on one H100.", "HSE06 in our DFT code: both charges' relaxations, the points of both curves, and the searches for lower electronic states (168 atoms): 137 s on one H100.", "HSE06 relaxation of the perfect supercell, and band edges in the primitive cell, in our DFT code (168 atoms): 12 s on one H200.", "HSE06 electron–phonon couplings with the band edges in our DFT code (168 atoms): 111 s on one H100.", "DD-r²SCAN in our DFT code: both charges' relaxations, the points of both curves, and the searches for lower electronic states (168 atoms): 184 s on one H100.", "DD-r²SCAN relaxation of the perfect supercell, and band edges in the primitive cell, in our DFT code (168 atoms): 16 s on one H200.", "HISS in our DFT code: both charges' relaxations, the points of both curves, and the searches for lower electronic states (168 atoms): 195 s on one H100.", "HISS relaxation of the perfect supercell, and band edges in the primitive cell, in our DFT code (168 atoms): 27 s on one H200.", "r²SCAN in our DFT code: both charges' relaxations, the points of both curves, and the searches for lower electronic states (168 atoms): 630 s on 32 vCPUs (AMD EPYC 9755).", "r²SCAN relaxation of the perfect supercell, and band edges in the primitive cell, in our DFT code (168 atoms): 9 s on 32 vCPUs (AMD EPYC)."]}